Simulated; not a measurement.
{"material": "amorphous SiO₂/largely crystalline HfO₂ with an oxide layer of 75% Mo and 25% Tc", "family": "dipole layers between amorphous silica and largely crystalline hafnia", "design": {"dopant": "Tc", "codopant": "Mo", "share": 75}, "added_cations_1e14_per_cm2": {"Mo": 5.44, "Tc": 1.81}, "method": "Learned potentials made this structure. NEP89 quenched the two films, and PET-MAD relaxed them, and then, with every mass set to 25 u, melted the middle of the stack at 5000 K, held it at 3200 K for 4.5 ps, cooled it to 1400 K in 9 ps and then to 100 K, and relaxed it. r²SCAN at 500 eV (PAW, Γ point, dipole correction) then relaxed it for up to 12 steps, towards 0.12 eV/Å. Atoms tagged 0 stayed where the potentials put them, and those tagged 2 moved as one body. The undoped stacks' and crystalline oxides' values were calculated beforehand in the DFT code, with the same PAW files. A threshold shift is the vacuum step of a blank, which is the same stack with a layer of HfO₂, less this stack's. In trials with Tc alone, no chain of bonds joined the silica to the hafnia in 8 of 11 cells. The shift of such a cell is that of two separate faces with the oxide between them, and not of a bonded gate stack.", "check_against_measurements": "This method missed its check: for six elements, differences between mean shifts were 0.32 V off, where 0.25 was allowed and predicting no change gives 0.44. That supports a large change's direction, and not its size. The other quantities are unchecked. No measured shift was compared for Mo. No measured shift was compared for Tc.", "limits": "There is no silicon channel, gate metal or fixed charge, and the layer was put at the interface by hand. The potentials have no explicit long-range electrostatics. PET-MAD's energies favour large dipoles more than r²SCAN's do, so it probably exaggerates differences between layers. The slab's free faces can set its gap. The melt's height is fixed by an assumed volume for each oxide, which the added thickness mostly repeats.", "note": "This is one small glass. Its step scatters from glass to glass by 0.6 to 1.2 V, depending on the layer, so only the mean of many is a prediction. A state's shares are as the DFT code divides it among the atoms, and another division would give other shares.", "zero_of_the_shifts": "The blank only adds HfO₂ to HfO₂, which should shift nothing, yet its vacuum step lies 0.26 ± 0.05 V from that of the stack with no layer, for an unknown cause. So the zero of these shifts is unsure by about that much, and those from the blank were mostly more negative than the measured ones.", "r2SCAN": {"vacuum_step_hafnia_less_silica_eV": -1.595, "slab_gap_eV": 1.295, "highest_filled_state_shares": {"O": 0.95, "Si": 0.04, "Hf": 0.0, "Tc": 0.0, "Mo": 0.01}, "lowest_empty_state_shares": {"O": 0.49, "Si": 0.01, "Hf": 0.01, "Tc": 0.48, "Mo": 0.01}, "threshold_shift_V": 0.45, "largest_force_left_eV_per_angstrom": 0.116, "dopants": {"Mo": {"effective_coordination_number": 3.68, "oxygen_bond_angstrom": 1.771, "share_of_its_oxygens_on_Si": 0.18, "share_of_its_oxygens_on_Hf": 0.32}, "Tc": {"effective_coordination_number": 3.74, "oxygen_bond_angstrom": 1.707, "share_of_its_oxygens_on_Si": 0.12, "share_of_its_oxygens_on_Hf": 0.12}}, "Si_O_Si_bridges": 46, "oxygens_on_one_Si": 5, "O_O_bonds": 0}, "structure_from_the_learned_potentials": {"cell_angstrom": [10.5, 10.5, 31.0], "elements": "O O O O O O O O O Si O O Si Si O Si Si Si O O O O O O O Si O O O O O Si O O O O O O O O O O Si Si Si O Si O O O Si O O O Si Si O O Si Si Si O Si O Si Si O O Si O Si Si O Hf O O Hf Hf Hf O O Hf Hf O O O O Hf O O O O Hf Hf Hf Hf Hf O O O O Hf Hf O O O Hf O Hf O O O Hf Hf O O Hf O O Hf O Hf O O O Hf Hf O O O O O O Hf O O O O O O O O O O Tc O Mo O O O O O O O O O O Tc O O O O O Mo O Mo O O Mo O O O O O Mo Mo O", "tags": "011011101101010001010010001001110010000111001101111111010001000001001111211122121221111211221111112221122222122211212222221212211111221222121111111111111111111111111111111111111", "positions_angstrom": [[2.528, 2.356, 7.653], [2.886, 8.227, 10.783], [9.171, 0.12, 10.575], [9.384, 2.866, 5.38], [1.494, 2.183, 9.927], [0.27, 1.191, 12.346], [2.893, 5.693, 12.338], [5.701, 1.542, 8.038], [4.135, 2.133, 10.118], [2.351, 8.695, 9.301], [9.777, 0.232, 5.65], [2.754, 0.143, 18.055], [1.121, 2.605, 8.427], [9.348, 1.419, 11.558], [4.651, 5.591, 5.11], [5.046, 5.304, 8.264], [5.757, 1.38, 6.425], [9.91, 9.548, 9.628], [10.267, 6.33, 7.466], [8.067, 1.721, 12.528], [6.161, 8.542, 7.768], [0.676, 4.146, 8.27], [4.712, 8.408, 12.784], [8.3, 8.687, 6.098], [2.06, 7.514, 8.251], [2.782, 2.344, 6.034], [3.717, 0.05, 11.641], [6.246, 7.569, 5.325], [6.214, 5.723, 7.233], [9.386, 8.09, 10.101], [1.053, 9.612, 9.59], [9.351, 6.638, 10.752], [2.756, 3.814, 5.346], [6.211, 10.37, 5.951], [6.657, 1.803, 10.413], [10.495, 1.789, 7.585], [9.468, 9.701, 8.104], [2.093, 6.323, 5.941], [4.251, 1.66, 5.812], [3.724, 9.244, 8.58], [9.839, 2.756, 10.812], [5.445, 8.844, 10.37], [6.706, 8.83, 6.271], [8.045, 3.649, 5.966], [4.169, 9.031, 11.382], [5.189, 2.054, 12.535], [3.29, 5.213, 5.929], [7.264, 8.074, 13.593], [0.241, 6.604, 11.658], [4.771, 6.698, 9.067], [3.837, 1.674, 11.64], [5.59, 4.029, 9.12], [6.474, 10.316, 12.433], [8.081, 6.42, 11.716], [1.117, 7.121, 6.98], [6.582, 1.39, 11.997], [1.428, 1.684, 5.385], [7.371, 4.934, 5.138], [9.78, 4.975, 8.232], [0.982, 2.429, 11.48], [6.162, 5.963, 5.627], [6.855, 2.518, 5.99], [9.676, 9.382, 6.534], [8.59, 4.231, 7.406], [10.389, 1.69, 5.954], [5.054, 8.306, 8.889], [3.717, 4.89, 7.459], [0.492, 8.458, 6.288], [6.065, 9.104, 13.374], [9.276, 5.449, 9.685], [5.532, 2.411, 9.385], [7.686, 6.548, 13.263], [3.45, 9.078, 25.89], [3.356, 4.187, 20.53], [8.927, 5.595, 20.294], [4.922, 5.606, 20.054], [1.701, 2.677, 25.46], [1.701, 7.926, 25.457], [10.419, 4.236, 20.748], [6.952, 6.637, 25.826], [7.002, 5.958, 18.707], [3.45, 5.262, 24.359], [5.201, 7.925, 25.458], [3.406, 2.78, 21.995], [10.418, 2.737, 22.129], [3.58, 6.061, 17.648], [6.896, 5.436, 22.04], [10.454, 0.012, 24.359], [1.735, 8.277, 20.149], [9.147, 0.314, 20.09], [10.448, 3.828, 25.883], [5.199, 9.392, 24.07], [1.666, 1.68, 21.792], [5.086, 1.535, 21.782], [5.186, 6.948, 21.698], [0.108, 9.453, 20.634], [7.032, 4.554, 20.085], [10.422, 7.982, 21.988], [10.452, 6.638, 25.826], [3.452, 1.388, 25.832], [1.701, 4.141, 24.068], [5.427, 6.967, 18.39], [3.376, 9.492, 20.491], [8.703, 9.396, 24.066], [1.703, 1.415, 23.878], [8.704, 6.667, 23.872], [8.701, 2.675, 25.452], [10.452, 9.079, 25.884], [8.781, 1.497, 21.678], [6.948, 3.826, 25.879], [5.197, 1.413, 23.872], [6.952, 1.386, 25.823], [8.593, 6.988, 21.703], [1.74, 6.865, 21.732], [5.201, 6.664, 23.874], [8.949, 7.016, 16.821], [5.199, 2.676, 25.453], [8.7, 4.144, 24.065], [8.706, 1.416, 23.87], [10.45, 5.261, 24.358], [1.703, 6.663, 23.874], [6.951, 0.01, 24.357], [10.448, 0.211, 22.26], [3.451, 3.829, 25.885], [1.702, 5.478, 20.271], [6.95, 5.261, 24.357], [3.451, 0.011, 24.363], [0.055, 5.471, 22.287], [3.452, 5.487, 22.198], [6.9, 7.986, 21.774], [5.541, 3.092, 20.622], [3.48, 0.206, 22.218], [1.704, 9.39, 24.066], [8.702, 7.928, 25.454], [6.944, 0.745, 22.148], [3.45, 6.636, 25.829], [10.451, 1.387, 25.829], [5.198, 4.143, 24.063], [3.651, 4.78, 15.193], [6.951, 9.077, 25.883], [6.501, 3.318, 18.33], [10.042, 8.65, 14.934], [7.023, 0.695, 18.866], [8.963, 8.353, 19.865], [3.977, 8.906, 15.58], [5.54, 9.56, 14.877], [8.094, 9.608, 18.736], [1.102, 5.8, 14.562], [6.219, 3.649, 15.545], [6.355, 5.619, 13.527], [1.68, 0.276, 20.371], [0.724, 1.924, 18.043], [2.519, 2.357, 12.184], [1.577, 3.067, 20.295], [3.632, 2.823, 18.686], [1.173, 7.032, 16.633], [4.835, 8.167, 19.918], [2.364, 1.772, 17.73], [2.556, 2.011, 16.085], [4.254, 8.663, 17.248], [2.72, 9.959, 15.317], [9.153, 9.849, 17.461], [1.543, 4.355, 17.094], [2.368, 5.666, 16.434], [0.746, 3.94, 12.346], [5.468, 5.066, 15.08], [3.458, 8.067, 22.014], [5.118, 1.285, 17.052], [1.282, 5.553, 12.761], [8.953, 6.143, 14.186], [4.688, 0.627, 19.987], [3.458, 7.379, 15.017], [6.798, 8.576, 18.111], [8.516, 3.126, 20.51], [5.599, 1.822, 18.58], [10.013, 7.079, 15.523], [5.802, 6.307, 16.263]]}, "structure_after_r2SCAN": {"cell_angstrom": [10.5, 10.5, 31.0], "elements": "O O O O O O O O O Si O O Si Si O Si Si Si O O O O O O O Si O O O O O Si O O O O O O O O O O Si Si Si O Si O O O Si O O O Si Si O O Si Si Si O Si O Si Si O O Si O Si Si O Hf O O Hf Hf Hf O O Hf Hf O O O O Hf O O O O Hf Hf Hf Hf Hf O O O O Hf Hf O O O Hf O Hf O O O Hf Hf O O Hf O O Hf O Hf O O O Hf Hf O O O O O O Hf O O O O O O O O O O Tc O Mo O O O O O O O O O O Tc O O O O O Mo O Mo O O Mo O O O O O Mo Mo O", "tags": "011011101101010001010010001001110010000111001101111111010001000001001111211122121221111211221111112221122222122211212222221212211111221222121111111111111111111111111111111111111", "positions_angstrom": [[2.528, 2.356, 7.653], [2.907, 8.215, 10.799], [9.217, 0.166, 10.555], [9.384, 2.866, 5.38], [1.48, 2.218, 9.944], [0.32, 1.179, 12.353], [2.891, 5.688, 12.321], [5.701, 1.542, 8.038], [4.162, 2.083, 10.127], [2.366, 8.681, 9.314], [9.777, 0.232, 5.65], [2.384, 0.415, 18.196], [1.121, 2.605, 8.427], [9.398, 1.43, 11.583], [4.651, 5.591, 5.11], [5.046, 5.304, 8.264], [5.757, 1.38, 6.425], [9.931, 9.558, 9.626], [10.267, 6.33, 7.466], [8.098, 1.698, 12.533], [6.161, 8.542, 7.768], [0.676, 4.146, 8.27], [4.767, 8.393, 12.814], [8.3, 8.687, 6.098], [2.06, 7.514, 8.251], [2.782, 2.344, 6.034], [3.729, 0.02, 11.686], [6.246, 7.569, 5.325], [6.214, 5.723, 7.233], [9.421, 8.105, 10.142], [1.071, 9.607, 9.592], [9.365, 6.637, 10.763], [2.756, 3.814, 5.346], [6.211, 10.37, 5.951], [6.689, 1.817, 10.405], [10.495, 1.789, 7.585], [9.468, 9.701, 8.104], [2.093, 6.323, 5.941], [4.251, 1.66, 5.812], [3.731, 9.238, 8.593], [9.875, 2.82, 10.919], [5.455, 8.834, 10.377], [6.706, 8.83, 6.271], [8.045, 3.649, 5.966], [4.197, 9.006, 11.411], [5.23, 2.012, 12.535], [3.29, 5.213, 5.929], [7.308, 8.103, 13.654], [0.265, 6.538, 11.647], [4.778, 6.694, 9.077], [3.873, 1.641, 11.651], [5.577, 4.024, 9.123], [6.517, 10.29, 12.401], [8.103, 6.442, 11.755], [1.117, 7.121, 6.98], [6.623, 1.368, 11.976], [1.428, 1.684, 5.385], [7.371, 4.934, 5.138], [9.78, 4.975, 8.232], [1.02, 2.451, 11.528], [6.162, 5.963, 5.627], [6.855, 2.518, 5.99], [9.676, 9.382, 6.534], [8.59, 4.231, 7.406], [10.389, 1.69, 5.954], [5.062, 8.3, 8.895], [3.717, 4.89, 7.459], [0.492, 8.458, 6.288], [6.103, 9.121, 13.394], [9.264, 5.464, 9.68], [5.544, 2.407, 9.384], [7.794, 6.595, 13.323], [3.358, 9.034, 26.254], [3.282, 4.146, 20.903], [8.822, 5.551, 20.649], [4.84, 5.582, 20.389], [1.609, 2.633, 25.824], [1.61, 7.882, 25.821], [10.321, 4.178, 21.099], [6.861, 6.593, 26.19], [6.903, 5.916, 19.004], [3.358, 5.218, 24.723], [5.109, 7.882, 25.822], [3.32, 2.73, 22.362], [10.329, 2.688, 22.474], [3.565, 6.368, 17.772], [6.797, 5.398, 22.394], [10.362, -0.031, 24.723], [1.668, 8.218, 20.535], [9.077, 0.295, 20.445], [10.357, 3.784, 26.247], [5.108, 9.349, 24.434], [1.584, 1.623, 22.145], [4.991, 1.496, 22.144], [5.116, 6.892, 22.049], [0.034, 9.402, 20.996], [6.929, 4.524, 20.413], [10.332, 7.936, 22.344], [10.36, 6.594, 26.19], [3.36, 1.344, 26.196], [1.61, 4.098, 24.432], [5.406, 7.027, 18.684], [3.299, 9.426, 20.895], [8.611, 9.353, 24.43], [1.611, 1.371, 24.242], [8.612, 6.624, 24.236], [8.609, 2.631, 25.817], [10.36, 9.036, 26.248], [8.686, 1.453, 22.046], [6.856, 3.782, 26.243], [5.106, 1.37, 24.236], [6.86, 1.343, 26.187], [8.515, 6.926, 22.074], [1.654, 6.807, 22.1], [5.109, 6.621, 24.238], [8.888, 7.288, 16.695], [5.107, 2.632, 25.817], [8.608, 4.101, 24.429], [8.615, 1.373, 24.234], [10.358, 5.218, 24.722], [1.612, 6.62, 24.238], [6.859, -0.034, 24.721], [10.362, 0.166, 22.614], [3.359, 3.785, 26.249], [1.615, 5.428, 20.64], [6.858, 5.218, 24.722], [3.359, -0.033, 24.727], [-0.051, 5.424, 22.637], [3.371, 5.447, 22.559], [6.828, 7.938, 22.105], [5.444, 3.055, 20.982], [3.408, 0.158, 22.587], [1.612, 9.346, 24.43], [8.61, 7.884, 25.818], [6.848, 0.7, 22.499], [3.359, 6.593, 26.194], [10.359, 1.343, 26.193], [5.107, 4.099, 24.427], [3.73, 5.159, 15.289], [6.86, 9.034, 26.247], [6.415, 3.272, 18.692], [10.078, 8.879, 14.869], [6.902, 0.658, 19.221], [8.914, 8.337, 20.169], [4.111, 9.259, 15.823], [5.642, 9.665, 14.901], [8.063, 9.624, 19.071], [1.228, 6.041, 14.6], [6.137, 3.806, 15.948], [6.562, 5.611, 13.778], [1.615, 0.21, 20.719], [0.592, 2.445, 18.24], [2.571, 2.365, 12.187], [1.505, 3.008, 20.668], [3.549, 2.943, 19.001], [1.153, 7.331, 16.677], [4.76, 8.153, 20.246], [2.213, 2.083, 17.966], [2.54, 2.382, 16.349], [4.39, 8.998, 17.481], [2.971, 10.434, 15.572], [9.104, 9.918, 17.796], [1.566, 4.684, 17.134], [2.397, 5.993, 16.497], [0.803, 3.92, 12.526], [5.57, 5.247, 15.325], [3.391, 8.014, 22.388], [4.992, 1.295, 17.402], [1.304, 5.572, 12.821], [9.153, 6.279, 14.146], [4.528, 0.634, 20.316], [3.449, 7.804, 15.25], [6.798, 8.561, 18.426], [8.394, 3.084, 20.9], [5.486, 1.79, 18.94], [10.074, 7.327, 15.504], [5.863, 6.507, 16.491]]}, "run_times": ["melt and quench of 2 cells with the learned potential PET-MAD, 64 runs (177 atoms): 2,484 to 8,202 s each on 4 vCPUs (AMD EPYC, Intel Xeon).", "r²SCAN relaxation, 128 runs (177 atoms): 149 to 1,150 s each on 16 vCPUs (AMD EPYC, Intel Xeon).", "HSE06 single point, 4 runs (177 atoms): 838 to 1,922 s each on 16 vCPUs (AMD EPYC, Intel Xeon)."]}